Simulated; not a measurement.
{"formula": "C10H13N5OS", "space_group": "C2", "property": "band gap", "method": {"name": "HSE06, without phonons or spin–orbit coupling, but for the values that name the coupling", "program": "dft", "known_error": ""}, "notes": ["HSE06's band edges were sought on its k-mesh, at points where the ground state's bands lie at or near their edges, and where its own levels pointed to a narrower gap. So a place that symmetry doesn't fix is usually taken from those bands, and is only rough.", "Coordinates of k are in the reciprocal axes of the conventional cell."], "structure": {"cell": {"a": 11.418, "b": 5.812, "c": 16.401, "beta": 95.52}, "sites": [["C", "4c", 0.0429, 0, 0.1878], ["C", "4c", 0.0799, 0.7015, 0.7129], ["C", "4c", 0.0874, 0.782, 0.2104], ["C", "4c", 0.1058, 0.1472, 0.1417], ["C", "4c", 0.1279, 0.5184, 0.6632], ["C", "4c", 0.1244, 0.6699, 0.9592], ["C", "4c", 0.1974, 0.7196, 0.1864], ["C", "4c", 0.2148, 0.0827, 0.1176], ["C", "4c", 0.2393, 0.3669, 0.8595], ["C", "4c", 0.2478, 0.8417, 0.4123], ["H", "4c", 0.0412, 0.057, 0.7941], ["H", "4c", 0.0622, 0.8533, 0.6732], ["H", "4c", 0.0731, 0.5088, 0.2856], ["H", "4c", 0.0558, 0.6287, 0.9103], ["H", "4c", 0.0713, 0.3162, 0.125], ["H", "4c", 0.0972, 0.8165, 0.9939], ["H", "4c", 0.1064, 0.1654, 0.3442], ["H", "4c", 0.1309, 0.0748, 0.5605], ["H", "4c", 0.1488, 0.7515, 0.7607], ["H", "4c", 0.1416, 0.5222, 0.9999], ["H", "4c", 0.1554, 0.3111, 0.8781], ["H", "4c", 0.1934, 0.3035, 0.4127], ["H", "4c", 0.2324, 0.5506, 0.2027], ["O", "4c", 0.2296, 0.7411, 0.9263], ["N", "4c", 0.023, 0.6229, 0.2512], ["N", "4c", 0.0752, 0.3278, 0.6389], ["N", "4c", 0.1532, 0.221, 0.5931], ["N", "4c", 0.1905, 0.2239, 0.3569], ["N", "4c", 0.2356, 0.5338, 0.6339], ["S", "4c", 0.1291, 0.7774, 0.4608]], "relaxed_in": "r²SCAN+rVV10", "starting_structure": "a measured one from the Crystallography Open Database"}, "values": {"band_gap_eV": 3.99, "gap_type": "indirect", "valence_top_at": "zone-boundary point k = (1, 0, −0.5)", "conduction_bottom_at": "near k = (0.03, 0.47, −0.46)", "least_direct_gap_eV": 4.07, "least_direct_gap_at": "near k = (0.12, 0.51, −0.4)", "band_gap_with_spin_orbit_eV": 3.98}, "ground_state": {"method": "r²SCAN+rVV10", "program": "dft", "energy_above_hull_meV_per_atom": 241, "band_gap_eV": 3.16, "magnetic_order": "none"}, "notes_on_the_results": {"notes": ["The gap with spin–orbit coupling is HSE06's, less the 0.01 eV that the coupling takes from the gap in r²SCAN on this structure."]}, "run_times": {"this_property": ["HSE06 single point with band energies (60 atoms, 12 k-points, bands at 7 k-points): 56 s on 16 vCPUs (AMD EPYC).", "r²SCAN single point, 2 runs (60 atoms): 9 s (16 k-points) and 21 s (80 k-points) on 16 vCPUs (AMD EPYC).", "r²SCAN single point with band energies, 3 runs (60 atoms, 16 k-points): from 17 s (bands at 15 k-points) to 29 s (bands at 47 k-points) on 16 vCPUs (AMD EPYC), summing to 66 s.", "r²SCAN+SOC single point with band energies (60 atoms, 16 k-points, with a search for the band edges over many further k-points): 2.0 min on 16 vCPUs (AMD EPYC).", "Together these used 73 vCPU-minutes.", "Of these, the runs added for a study of the band edges with spin–orbit coupling (methods run: r²SCAN, r²SCAN+SOC) used 58 vCPU-minutes.", "A calculation may also rest on runs that weren't added for it."]}}